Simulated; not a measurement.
{"formula": "Ag5SbS4", "space_group": "Cmc2_1", "property": "the band gap in LAK, TASK, mTASK or HLE17, semilocal stand-ins for a hybrid", "method": {"name": "a meta-GGA made for gaps, starting from the crystal as relaxed in r²SCAN", "program": "VASP 6.6.1", "settings": {"functional": "HLE17"}, "run_in": "HLE17", "in_general": "Each meta-GGA is self-consistent on the ground state's structure and magnetic order, without spin–orbit coupling. Against measured gaps, our mean signed errors for s–p semiconductors and for insulators over 4.5 eV were: TASK +0.1 and −0.5 eV, mTASK +0.4 and +0.5, LAK −0.2 and −2.4, HLE17 −0.3 and −1.7, and r²SCAN −0.6 and −2.5. All were low for oxides with empty d shells, and TASK averaged −0.7 in oxides and fluorides. VASP gives the levels, and our own scripts find the band edges. Any check in GPAW calls Libxc through a wrapper of our own for LAK and HLE17, and makes some of its PAW files afresh.", "caveats": ["HLE17's authors scaled its exchange and correlation empirically, partly to match semiconductors' measured band gaps, and this crystal may have been among those used."]}, "structure": {"cell": {"a": 7.79, "b": 12.387, "c": 8.811}, "sites": [["Ag", "4a", 0, 0.1426, 0], ["Ag", "8b", 0.1927, 0.0592, 0.3485], ["Ag", "8b", 0.1845, 0.3776, 0.161], ["Sb", "4a", 0, 0.3267, 0.5645], ["S", "4a", 0, 0.0254, 0.6522], ["S", "4a", 0, 0.4843, 0.9713], ["S", "8b", 0.2318, 0.2659, 0.3974]], "relaxed_in": "r²SCAN", "starting_structure": "a measured one from the Crystallography Open Database"}, "values": {"band_gap_in_HLE17_in_eV": 1.41, "excess_of_the_least_direct_gap_over_the_band_gap_in_HLE17_in_eV": 0.01}, "notes_on_the_results": {"notes": ["Band gap in HLE17, by VASP, on the structure that r²SCAN gave: 1.41 eV, indirect, from a point near k = (0, 0.18, 0) to Γ. At their nearest, the two edges' k-points lie 0.09 Å⁻¹ apart. The least direct gap is 1.42 eV, at Γ. Here k is in the reciprocal axes of the conventional cell.", "Band gap in r²SCAN itself, by our DFT code in the ground state: 1.01 eV, direct, at Γ."]}, "run_times": {"this_calculation": ["VASP, HLE17 ground state and band-edge search (20 atoms, 36 k-points): 19 min on 16 vCPUs (Intel Xeon)."]}}